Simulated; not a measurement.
{"formula": "CePtGa3", "space_group": "I4mm", "property": "magnetic ground state among collinear orders", "method": {"name": "r²SCAN", "program": "dft", "known_error": "On compounds of Ce, Yb and the actinides in our tests, it told rightly whether a magnet has a net moment or is an antiferromagnet in 29 of 41, and gave moments to 30 of 43 that have no magnetic order."}, "notes": ["The moments are spins alone, and a site's is that within a sphere whose radius is about 0.4 of its atom's shortest bond.", "The values with spin–orbit coupling rest on a further run, with no atom moved and the spins started along c. All the others leave it out. A small change in Ce's spin doesn't show that the coupling matters little.", "r²SCAN leaves the 4f electron of trivalent Ce at the Fermi level, which can make an insulator a metal. A partly filled 4f shell has several states in r²SCAN, and a calculation can end in one that is up to 0.1 eV per atom above the lowest.", "r²SCAN can give a metal moments that are too large, or that the real one lacks, and can choose the wrong order.", "The moment on Ce is the spin alone, without the orbital moment, which opposes the spin and is usually larger."], "caution": "Some of these results are doubtful; see the notes after them.", "structure": {"cell": {"a": 4.323, "c": 10.498}, "sites": [["Ce", "2a", 0, 0, 0], ["Pt", "2a", 0, 0, 0.3575], ["Ga", "2a", 0, 0, 0.5901], ["Ga", "4b", 0, 0.5, 0.2391]], "relaxed_in": "r²SCAN", "starting_structure": "a calculated one from the Open Quantum Materials Database"}, "values": {"magnetic_order": "antiferromagnetic", "kind_of_order_is_decided_in_this_method": false, "net_moment_μB_per_formula_unit": 0.0, "site_moments_μB": {"Ce": [0.95, -0.95]}, "with_spin_orbit": {"sizes_of_spin_moments_μB": {"Ce": 0.92}}, "without_it_on_the_same_k_points": {"sizes_of_spin_moments_μB": {"Ce": 0.95}}, "list_of_orders_from_another_structure_or_filling": [{"order": "the ground state's order (spins opposed in half of the Ce–Ce pairs at 4.31 Å, half at 6.07 Å and all at 6.10 Å)", "energy_meV_per_magnetic_atom": -52}, {"order": "spins opposed in all of the Ce–Ce pairs at 4.31 Å, half at 6.07 Å and none at 6.10 Å", "energy_meV_per_magnetic_atom": -9.7}, {"order": "spins opposed in none of the Ce–Ce pairs at 4.31 Å, all at 6.07 Å and none at 6.10 Å", "energy_meV_per_magnetic_atom": -5.0}, {"order": "parallel spins", "energy_meV_per_magnetic_atom": 0}]}, "ground_state": {"method": "r²SCAN", "program": "dft", "energy_above_hull_meV_per_atom": 6}, "notes_on_the_results": {"notes": ["By their coarse meshes of k-points, the list's energies can be several meV off.", "The crystal lies 6 meV per atom above another structure of this formula, one built by analogy in space group Cmcm.", "The magnetic order is undecided, since the lowest states are too close to rank with confidence. One of them has a net moment of 1.0 μB per formula unit, and the values are for another. Spins are opposed in half of the Ce–Ce pairs at 4.32 Å and in half at 6.07 Å. The spins form alternating (101) layers, 4.0 Å apart.", "This is the lowest state found from five collinear starts. The list's distances and energies, per Ce, are from rougher runs with fewer k-points, on the structure to which parallel spins first relaxed. With the two compared states relaxed and with the full k-points, this state lies 2.6 meV per Ce below parallel spins. The list leaves out the state without moments, which lies at +127.", "Parallel spins gain 54 meV per Ce by a distortion that changes the crystal's symmetry, to which an opposed order led, and the comparison allows for that. Much of that gain may come from another filling of the f orbitals, and not from the atoms' moves.", "The list is from before parallel spins gained 54 meV per Ce, so its differences hold much of that gain, and aren't couplings of the spins."]}}